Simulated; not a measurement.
{"formula": "La4RuSn", "space_group": "C2/c", "property": "relaxed structure and formation energy", "method": {"name": "r²SCAN", "program": "dft", "known_error": "On alloys and other crystals with few anions or none in our tests, it missed measured formation enthalpies by 0.05 eV per atom and volumes by 1.5% on average. Its competing phases and elements may have used any of our builds. Put on one zero, their energies agreed within 0.13 meV per atom in nine of ten, but about one magnetic run in fifty ended in another state."}, "notes": ["DFT took every step of the relaxation. No distortion of lower symmetry was looked for, except any that an order of spins or orbitals brings, so the crystal may be unstable against one.", "The values with spin–orbit coupling rest on a further run, with no atom moved and the spins started along c. All the others leave it out.", "The hull is built from a list of measured and predicted phases of these elements, in the same method. Most of those were relaxed by a learned potential and then loosely by DFT, which in a few left the potential's cell as it was.", "In our tests the cohesive energies of 22 transition metals missed by 0.4 eV per atom on average, and a compound carries its elements' errors in proportion.", "The states at the Fermi level are averaged over about 0.1 eV.", "A label such as La1 counts that element's sites, in the structure's order.", "The formation energy is relative to double hcp La, hcp Ru and grey Sn.", "Our list of phases has no other structure of this formula, so none was compared.", "r²SCAN puts grey tin, the reference for Sn, about 0.1 eV per atom too far below white tin, the metal (against the real difference in Mehl et al., arXiv:2010.07168). So a metal's formation energy can be about 0.1 eV too high for each Sn atom, as our fit to measured intermetallics also finds, with a wide scatter. That changes its energy above the hull only where elemental Sn is a competing phase."], "caution": "Some of these results are doubtful; see the notes after them.", "structure": {"cell": {"a": 9.12, "b": 14.634, "c": 6.417, "beta": 117.4}, "sites": [["La", "8f", 0.1126, 0.183, 0.0736], ["La", "8f", 0.2307, 0.4353, 0.3464], ["Ru", "4e", 0, 0.0074, 0.25], ["Sn", "4e", 0, 0.6227, 0.25]], "relaxed_in": "r²SCAN", "before_relaxation": {"source": "a calculated one from the Alexandria database", "space_group": "C2/c", "cell": {"a": 9.037, "b": 14.418, "c": 6.35, "beta": 115.43}, "sites": [["La", "8f", 0.1123, 0.1828, 0.0714], ["La", "8f", 0.2286, 0.4318, 0.3468], ["Ru", "4e", 0, 0.0039, 0.25], ["Sn", "4e", 0, 0.622, 0.25]]}}, "values": {"formation_energy_eV_per_atom": -0.497, "energy_above_hull_meV_per_atom": 69, "cohesive_energy_eV_per_atom": 4.71, "band_gap_eV": 0.0, "states_at_fermi_level_per_eV_per_atom": 0.78, "unenhanced_sommerfeld_coefficient_mJ_per_K2_per_mol_of_atoms": 1.83, "density_g_per_cm3": 6.77, "volume_Å3_per_atom": 31.68, "magnetic_order": "ferromagnetic", "kind_of_order_is_decided_in_this_method": false, "net_moment_μB_per_formula_unit": 0.61, "formation_energy_with_spin_orbit_eV_per_atom": -0.498, "band_gap_with_spin_orbit_eV": 0.0, "states_at_fermi_level_with_spin_orbit_per_eV_per_atom": 0.77, "dimensions_of_bonding": 3, "is_polar": false, "nearest_neighbours_Å": {"La–Ru": 2.75, "La–Sn": 3.3}, "neighbours": {"La1": "2 Ru at 3.16 and 3.34 Å, 2 Sn at 3.30 and 3.39 Å and 8 La at 3.55 to 4.02 Å", "La2": "2 Ru at 2.75 and 2.99 Å (68° apart), 3 Sn (1 at 3.34, 1 at 3.52 and 1 at 4.11 Å) and 8 La at 3.55 to 4.02 Å", "Ru": "8 La at 2.75 to 3.34 Å and 2 Ru at 3.22 Å", "Sn": "10 La (8 at 3.30 to 3.52 and 2 at 4.11 Å)"}, "lowest_mixture_of_other_formulas": [{"formula": "La5RuSn2", "space_group": "Pbam", "share_of_atoms": 0.667, "formation_energy_eV_per_atom": -0.713, "structure_is_from": "Alexandria"}, {"formula": "La4Ru", "space_group": "I4_1/amd", "share_of_atoms": 0.208, "formation_energy_eV_per_atom": -0.244, "structure_is_from": "Alexandria"}, {"formula": "La2Ru", "space_group": "Pnma", "share_of_atoms": 0.125, "formation_energy_eV_per_atom": -0.319, "structure_is_from": "OQMD"}], "energy_above_that_mixture_meV_per_atom": 69}, "notes_on_the_results": {"notes": ["Started from a learned potential's guess instead, DFT relaxes the crystal into another form, which isn't clearly lower.", "The magnetic order is undecided, since a rougher run with opposed spins, which are slight within the atomic spheres, ended near or below parallel spins and wasn't followed up. DFT often gives a metal weak moments that the real one lacks, so this one's may not be real."]}, "run_times": {"relaxation_and_ground_state": ["The learned potential PET-MAD, first guess at the structure, which DFT may not use (12 atoms): 10 s on 4 vCPUs (AMD EPYC).", "r²SCAN single point, 4 runs (12 atoms): from 30 s (96 k-points, light settings) to 2.0 min (24 k-points, spin-polarised) on 4 vCPUs (Intel Xeon), summing to 4.2 min.", "r²SCAN single point, 20 runs: from 16 s (12 atoms, 252 k-points) to 2.9 min (12 atoms, 90 k-points, spin-polarised, light settings) on 16 vCPUs (Intel Xeon), summing to 22 min.", "r²SCAN relaxation, 5 runs (12 atoms): from 18 s (105 k-points, 6 steps) to 3.3 min (105 k-points, spin-polarised, 5 steps) on 16 vCPUs (Intel Xeon), summing to 8.5 min.", "r²SCAN single point with band energies (12 atoms, 240 k-points, bands at 188 k-points, spin-polarised): 3.3 min on 16 vCPUs (Intel Xeon).", "r²SCAN single point with density of states (12 atoms, 48 k-points, 384-point k-mesh for the density of states, spin-polarised): 84 s on 16 vCPUs (Intel Xeon).", "r²SCAN+SOC single point with density of states (12 atoms, 48 k-points, 384-point k-mesh for the density of states): 5.5 min on 16 vCPUs (Intel Xeon).", "Together these used 11 vCPU-hours."]}}